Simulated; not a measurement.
{"film": "amorphous Ga–Zn oxide (Ga:Zn = 1:1)", "defect": "one H in an oxygen vacancy", "method": "Plane-wave PAW DFT in VASP 6.6.1, with the potentials In_d, Ga_d_GW, Zn, O and H, at 450 eV, in a periodic amorphous cell of about 72 metal atoms, made self-consistent at the one k-point (¼, ¼, ¼). Each run begins with a rough one in PBEsol, which in a charged cell gives a BRMIX warning, as it starts from neutral atoms. Every run is a single point at a structure that r²SCAN relaxed in our DFT code, in a cell that a learned potential had quenched. A defect's structure is a minimum from a search about one site. It needn't be the lowest there, nor its charge the stable one. The cell has one defect for about 100 O, and a uniform background cancels any charge. Its O are matched to the perfect film's by the least movement, which also names any vacant site, and a distance from the defect is from the nearest of that site and its H. r²SCAN and LAK are meta-GGAs, and HSE06 is a screened hybrid. A hyperfine coupling, as ESR or ENDOR sees it, is between the cell's one unpaired electron and a nucleus, with the atoms at rest, scalar relativity and no spin–orbit coupling. It has an isotropic (Fermi contact) part and a dipolar one, and its principal values include both. The core's polarisation is included for O, and left out for the metals. The nuclear g-factors are 5.586 for ¹H, −0.758 for ¹⁷O, 1.231 for ¹¹⁵In, 1.344 for ⁶⁹Ga and 0.350 for ⁶⁷Zn, from PySCF's table. An atom's spin is that within its own sphere, so the atoms' spins add up to less than one, and H's small sphere holds only about 37% of a neutral H atom's. The spread is the share of the atoms over which the spin lies, by the participation ratio of their spins' sizes. The pattern's standard deviation is that in field of all the ESR lines together, resolved splittings included, from the couplings of all the cell's In, Ga and H, taken as those isotopes, over all directions, at a g of 2 and in a much greater field. It isn't one line's width, and where one nucleus gives most of it, ESR may see separate lines. In, Ga and Zn count as bonded to O within 2.65, 2.35 and 2.5 Å, and to H within 2.45, 2.2 and 2.25, and H to O within 1.3.", "film's_making": "The film is modelled by 8 cubic, periodic and stoichiometric cells of 162 atoms, with no surface and no hydrogen of their own. A learned potential cooled each from a melt, at 10 K/ps from 1,900 to 700 K, at no pressure. r²SCAN relaxed the cells to zero pressure, though a cube keeps a shear stress of about 1 GPa, and aged them: it put a vacancy (neutral, and +2) or a proton at each O, or a hydride beside each metal atom, relaxed, undid that and relaxed again, and kept any form that was over 0.04 eV lower with no O–O or metal–metal bond. A wider search can still find lower ones. A sputtered or ALD film isn't made so, and its structure may differ.", "known_errors": "Such a form is almost never the stable one, and many sites have none. Of about 2,100, 99% lay over the mean of the two neighbouring charges in HSE06, and a neutral H atom by 1.7 to 3.2 eV. In eight small radicals in r²SCAN, each element's largest principal values were on average within 3% of those of PySCF with all electrons. In another, whose spin lies in a p orbital of O, r²SCAN's isotropic part there was 50% too large, and HSE06's 4%. At a Zn with spin in its d shell, the core's term that is left out can exceed the isotropic coupling. In six defects' cells in r²SCAN, four k-points moved the largest isotropic coupling by at most 3%, though in three the gap closed, so a larger cell, which wasn't tried, might not hold the electron so. LAK's and HSE06's values are at r²SCAN's structure, and would differ at their own. No second code has repeated a film.", "lab_check": "Against the largest principal values at ten nuclei, of interstitial Zn in ZnSe, H in CaF₂, muonium in MgO and the radicals ZnH, GaO and InO, HSE06's median miss was 5%, with eight within 30%, which passes our bars of 15% and three quarters. r²SCAN's was 5%, and LAK's 6%. But the only Ga and In among them, in GaO and InO, were 46 and 68% too small in HSE06, 30 and 44% in r²SCAN, and 10 and 12% in LAK. We found no measured coupling of a vacancy, or in a film.", "series": "Hyperfine couplings: single H atoms in oxygen vacancies in amorphous Ga–Zn oxide (Ga:Zn = 1:1)", "cell": {"name": "cell 7, site 82", "atoms_with_no_defect": "Ga36 Zn36 O90", "side_Å": 12.69, "film's_density_g/cm³": 5.17}, "charge": "0", "hydrogen_is": "H on metal", "metals_about_the_vacant_site_in_the_perfect_film": "GaZn2", "atoms_within_4_Å_of_the_defect_or_described_below,_by_their_numbers_in_this_cell,_xyz_in_Å": "the vacant site: -0.82 0.43 -0.69; H 161: 0.00 0.00 0.00; Ga 2: -1.43 0.20 0.88; Zn 52: 0.71 1.67 -0.23; Zn 47: -2.27 1.03 -2.05; O 150: -1.03 1.99 1.33; O 83: 1.69 1.06 -1.98; O 131: -3.02 -0.75 0.62; O 117: -1.05 -0.33 2.62; Ga 33: 0.38 0.73 -3.26; O 121: 0.13 -1.12 -2.96; O 104: -1.09 1.80 -3.32; O 91: 1.96 -2.21 -0.55; Ga 15: 0.53 -2.40 -1.72; O 147: -0.14 3.42 -0.74; O 97: -1.11 -2.72 -0.91; Ga 29: 0.47 -1.26 2.94; Zn 57: -3.50 -1.37 -1.12; O 88: 2.00 -0.27 2.62; Ga 31: -1.74 3.45 0.37; O 146: 1.92 2.69 0.93; O 76: -3.23 -0.55 -2.94; O 78: 0.70 -2.79 2.01; Zn 62: 3.30 -0.60 1.17; Zn 38: -0.66 -3.50 0.80; O 74: -3.96 1.99 -2.24; O 144: -3.55 2.68 0.79; Zn 42: -1.03 1.73 3.30; Ga 7: -4.42 -1.12 1.77; Ga 24: -2.78 -1.75 -4.26; Zn 67: -1.78 3.19 -4.46", "about_this_form": ["In r²SCAN this form's highest filled level lies over the conduction edge or within 0.3 eV of it, so in a larger cell the band may take its electrons."], "electrons": "one more than O²⁻, OH⁻, H⁻ and H₂ need", "energy_over_the_mean_of_the_two_neighbouring_charges'_forms_in_HSE06_in_dft,_which_is_positive_if_this_form_is_never_the_stable_one_eV": 0.5, "spin's_spread": {"r²SCAN": 0.043, "LAK": 0.04, "HSE06": 0.037}, "atom_with_the_most_spin_in_its_sphere": {"r²SCAN": "Zn 47", "LAK": "Zn 47", "HSE06": "Zn 47"}, "nuclei,_which_are_any_H_and_the_atoms_with_the_most_spin_or_contact_density": [{"nucleus": "¹H of atom 161", "neighbours_(and_how_many_O_each_metal_has)": "Ga at 1.69 Å (3 O), Zn at 1.83 Å (4 O); nearest O at 2.60 and 2.81 Å", "spin_in_s,_p_and_d": {"r²SCAN": "0.029 0.000 0.000", "LAK": "0.028 0.000 0.000", "HSE06": "0.026 0.000 0.000"}, "isotropic_coupling_MHz": {"r²SCAN": 115, "LAK": 110, "HSE06": 102}, "principal_values_MHz": {"r²SCAN": [112, 113, 119], "LAK": [108, 108, 115], "HSE06": [99, 100, 108]}}, {"nucleus": "⁶⁷Zn of atom 47", "neighbours": "O at 1.90, 1.95 and 2.05 Å; nearest metal Zn at 2.85 Å", "from_the_defect_Å": 2.08, "in_the_perfect_film": "O at 1.91, 1.94, 1.94 and 2.04 Å; nearest metal Ga at 2.84 Å", "moved_from_there_Å": 0.17, "spin_in_s,_p_and_d": {"r²SCAN": "0.114 0.073 -0.008", "LAK": "0.121 0.079 -0.012", "HSE06": "0.118 0.072 -0.004"}, "isotropic_coupling_MHz": {"r²SCAN": 529, "LAK": 543, "HSE06": 529}, "principal_values_MHz": {"r²SCAN": [517, 519, 552], "LAK": [530, 532, 568], "HSE06": [517, 518, 553]}}, {"nucleus": "¹⁷O of atom 131", "neighbours_(and_how_many_O_each_metal_has)": "Ga at 1.85 Å (4 O), Ga at 1.86 Å (3 O), Zn at 1.91 Å (4 O)", "from_the_defect_Å": 2.82, "in_the_perfect_film": "Ga at 1.83 Å (4 O), Ga at 1.86 Å (4 O), Zn at 1.91 Å (4 O)", "moved_from_there_Å": 0.18, "spin_in_s,_p_and_d": {"r²SCAN": "0.010 0.027 0.000", "LAK": "0.010 0.031 0.000", "HSE06": "0.010 0.025 0.000"}, "isotropic_coupling_MHz": {"r²SCAN": -92, "LAK": -90, "HSE06": -96}, "principal_values_MHz": {"r²SCAN": [-86, -87, -104], "LAK": [-84, -84, -102], "HSE06": [-90, -91, -108]}}, {"nucleus": "¹⁷O of atom 74", "neighbours_(and_how_many_O_each_metal_has)": "Ga at 1.84 Å (4 O), Ga at 1.86 Å (5 O), Zn at 1.95 Å (3 O)", "from_the_defect_Å": 3.84, "in_the_perfect_film": "Ga at 1.84 Å (4 O), Ga at 1.86 Å (5 O), Zn at 1.94 Å (4 O)", "moved_from_there_Å": 0.22, "spin_in_s,_p_and_d": {"r²SCAN": "0.005 0.031 0.000", "LAK": "0.004 0.033 0.000", "HSE06": "0.005 0.029 0.000"}, "isotropic_coupling_MHz": {"r²SCAN": -42.7, "LAK": -42.0, "HSE06": -42.6}, "principal_values_MHz": {"r²SCAN": [-36.3, -36.5, -55.4], "LAK": [-35.6, -35.9, -54.4], "HSE06": [-36.1, -36.5, -55.2]}}, {"nucleus": "⁶⁹Ga of atom 2", "neighbours": "O at 1.86, 1.86 and 1.89 Å; H at 1.69 Å; nearest metal Zn at 2.82 Å", "from_the_defect_Å": 1.69, "in_the_perfect_film": "O at 1.83, 1.84, 1.86 and 1.89 Å; nearest metal Zn at 2.87 Å", "moved_from_there_Å": 0.24, "spin_in_s,_p_and_d": {"r²SCAN": "0.004 0.012 0.011", "LAK": "0.001 0.009 0.011", "HSE06": "0.004 0.015 0.011"}, "isotropic_coupling_MHz": {"r²SCAN": 73, "LAK": 35, "HSE06": 75}, "principal_values_MHz": {"r²SCAN": [55, 62, 100], "LAK": [17, 24, 65], "HSE06": [57, 64, 105]}}, {"nucleus": "⁶⁹Ga of atom 7", "neighbours": "O at 1.82, 1.82, 1.85 and 1.88 Å; nearest metal Zn at 2.88 Å", "from_the_defect_Å": 4.63, "in_the_perfect_film": "O at 1.81, 1.82, 1.83 and 1.88 Å; nearest metal Zn at 2.87 Å", "moved_from_there_Å": 0.07, "spin_in_s,_p_and_d": {"r²SCAN": "0.006 0.005 0.000", "LAK": "0.005 0.005 0.001", "HSE06": "0.005 0.005 0.000"}, "isotropic_coupling_MHz": {"r²SCAN": 113, "LAK": 99, "HSE06": 101}, "principal_values_MHz": {"r²SCAN": [110, 110, 120], "LAK": [96, 96, 106], "HSE06": [98, 98, 108]}}, {"nucleus": "⁶⁷Zn of atom 67", "neighbours": "O at 1.93, 1.98, 2.05 and 2.12 Å; nearest metal Zn at 2.60 Å", "from_the_defect_Å": 4.77, "in_the_perfect_film": "O at 1.91, 1.98, 2.05 and 2.11 Å; nearest metal Zn at 2.60 Å", "moved_from_there_Å": 0.04, "spin_in_s,_p_and_d": {"r²SCAN": "0.005 0.002 0.000", "LAK": "0.005 0.002 0.000", "HSE06": "0.004 0.002 0.000"}, "isotropic_coupling_MHz": {"r²SCAN": 23.7, "LAK": 20.2, "HSE06": 19.2}, "principal_values_MHz": {"r²SCAN": [23.3, 23.5, 24.3], "LAK": [19.9, 20.0, 20.8], "HSE06": [18.8, 18.9, 19.8]}}, {"nucleus": "⁶⁹Ga of atom 24", "neighbours": "O at 1.83, 1.84, 1.86 and 1.95 Å; nearest metal Zn at 2.77 Å", "from_the_defect_Å": 4.62, "in_the_perfect_film": "O at 1.84, 1.84, 1.86 and 1.94 Å; nearest metal Zn at 2.77 Å", "moved_from_there_Å": 0.05, "spin_in_s,_p_and_d": {"r²SCAN": "0.005 0.002 0.000", "LAK": "0.004 0.002 0.000", "HSE06": "0.004 0.002 0.000"}, "isotropic_coupling_MHz": {"r²SCAN": 96.0, "LAK": 79.5, "HSE06": 80.7}, "principal_values_MHz": {"r²SCAN": [94.1, 94.4, 99.4], "LAK": [77.7, 78.0, 83.0], "HSE06": [78.8, 79.0, 84.2]}}], "ESR_pattern's_standard_deviation_mT": {"whole": {"r²SCAN": 7.2, "LAK": 5.9, "HSE06": 6.5}, "without_the_nucleus_that_adds_most": {"r²SCAN": 5.6, "LAK": 4.3, "HSE06": 5.1}}, "run_times": ["r²SCAN single point with spin, and hyperfine couplings, in VASP (162 atoms): 1,457 s on 16 vCPUs (AMD EPYC).", "LAK single point with spin, and hyperfine couplings, in VASP (162 atoms): 2,335 s on 16 vCPUs (AMD EPYC).", "HSE06 single point with spin, and hyperfine couplings, in VASP (162 atoms): 3,313 s on 32 vCPUs (Intel Xeon)."]}